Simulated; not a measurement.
{"formula": "KAg2NbBr8", "space_group": "P-1", "property": "orbital make-up of the electronic states", "method": {"name": "r²SCAN+rVV10, with Löwdin's projections of the states", "program": "our DFT code", "known_error": "In our tests on 61 crystals, our DFT code and VASP agreed within 0.05 eV on a centre and 1 point on a share nine times in ten, but another choice of orbitals often changes a share by 10 to 60% of itself, and typically moves a centre by 0.1 eV, or by 0.3 for an early metal's d and 0.7 for a metal's p."}, "notes": ["Our DFT code projects the states on free atoms' orbitals, made orthogonal by Löwdin's method, and our own script averages over energy, so counts and shares are approximate.", "A shell's centre is the mean energy of the middle 80% of its filled states, over all its element's atoms, and its marks are the means around their 10% and 90% points. Its count includes its share of the bonds, so a formally empty shell has one too.", "Energies are from the valence-band top, and states are counted down to −12 eV, or −17 for K 3p, Nb 4d and Br 4p. A shell may have gaps between its marks, so its centre is a mean and needn't be a level. Weight in a distant band can pull a mark far out, and the centre too.", "The shares of the highest filled and the lowest empty state are means over any states that are degenerate with them. Those within 0.3 eV can differ, since a flatter band nearby can outweigh that state.", "The rest of the states lies in shells that aren't named, such as most elements' outer s, or in no orbital, as between the atoms. Most metals' empty p shells aren't projected on, so their neighbours' counts and shares take in part of that weight.", "These states are calculated without spin–orbit coupling, which would split Br 4p.", "The remaining notes are on the crystal's structure and ground state.", "r²SCAN+rVV10 puts Cu's and Ag's filled d levels too high, so such a compound's gap is typically 1 to 2 eV too narrow, and can close."], "structure": {"cell": {"a": 6.551, "b": 6.899, "c": 8.979, "alpha": 67.17, "beta": 80.88, "gamma": 77.86}, "sites": [["K", "1a", 0, 0, 0], ["Ag", "2i", 0.47, 0.4954, 0.8156], ["Nb", "1g", 0, 0.5, 0.5], ["Br", "2i", 0.0488, 0.5052, 0.7778], ["Br", "2i", 0.1303, 0.8498, 0.3667], ["Br", "2i", 0.3678, 0.2986, 0.4871], ["Br", "2i", 0.4736, 0.8233, 0.9068]], "relaxed_in": "r²SCAN+rVV10", "starting_structure": "a calculated one from the Alexandria database"}, "values": {"filled_shells": {"K 3p": {"electrons_per_atom": 6.0, "centre_eV": -12.95, "lower_mark_eV": -13.0, "upper_mark_eV": -12.8}, "Ag 4d": {"electrons_per_atom": 9.9, "centre_eV": -2.54, "lower_mark_eV": -3.7, "upper_mark_eV": -1.0}, "Nb 4d": {"electrons_per_atom": 3.6, "centre_eV": null, "lower_mark_eV": null, "upper_mark_eV": -2.0}, "Br 4p": {"electrons_per_atom": 5.4, "centre_eV": -2.72, "lower_mark_eV": -4.5, "upper_mark_eV": -1.0}}, "shares_within_0.3_eV_of_the_valence_band_top_percent": {"Br 4p": 64, "Ag 4d": 30, "Nb 4d": 3, "the rest": 2}, "shares_within_0.3_eV_of_the_conduction_band_bottom_percent": {"Nb 4d": 67, "Br 4p": 26, "Ag 4d": 2, "the rest": 6}, "shares_of_the_highest_filled_state_percent": {"Br 4p": 69, "Ag 4d": 29, "the rest": 2}, "shares_of_the_lowest_empty_state_percent": {"Nb 4d": 71, "Br 4p": 17, "Ag 4d": 1, "the rest": 11}}, "ground_state": {"method": "r²SCAN+rVV10", "program": "our DFT code", "energy_above_hull_meV_per_atom": 61, "magnetic_order": "none"}, "notes_on_the_results": {"notes": ["Part of Nb 4d lies far down, among the s bands, which pull its lower mark down to −9.8 eV, and can pull its centre too, which comes out at −4.14 eV, so neither is given as a value.", "The highest energy at which K 3p holds most of the states is −12.81 eV, and the next band begins 7.75 eV above that."]}, "run_times": {"this_property": ["Our DFT code, r²SCAN+rVV10 single point with density of states (12 atoms, 100 k-points, 567-point k-mesh for the density of states): 73 s on 16 vCPUs (Intel Xeon)."]}}